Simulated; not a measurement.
{"formula": "PbCl2", "space_group": "Pnma", "property": "surface energy and band edges", "of": {"face": "(0 0 1)", "termination": "Cl, with Pb at 0.59 Å beneath it as cut"}, "method": {"name": "r²SCAN+rVV10 on a slab, with HSE06 for the band edges that are marked so", "program": "dft", "known_error": "In our tests on ten faces, ionisation energies were on average 0.4 eV off in HSE06 and 0.8 in r²SCAN, and up to 1.1 and 1.7 too low (MgO), and seven faces' affinities 0.3 and 0.4 eV off on average, and up to 0.9 and 1.2; the surface energy is untested."}, "notes": ["The band edges are the crystal's own, and leave out the face's states in the gap.", "The cut breaks 5.8 Pb–Cl (3.06 Å) bonds per nm², for the two new faces together.", "The slab is bare and stoichiometric. A learned potential (PET-OMat) chose its cut and starting positions, from which r²SCAN+rVV10 relaxed it, with its middle held. A reconstruction may have been missed.", "The remaining notes are on the crystal's structure and ground state.", "Without spin–orbit coupling, the gap in r²SCAN+rVV10 of a halide of Tl or Pb is typically about 10% too narrow.", "With spin–orbit coupling a gap in r²SCAN+rVV10 is usually too narrow, so it needn't be nearer the real one than the gap without."], "values": {"surface_energy_J_per_m2": 0.28, "ionisation_energy_eV": 6.99, "electron_affinity_eV": 2.73, "ionisation_energy_hse06_eV": 7.35, "electron_affinity_hse06_eV": 2.54, "gap_at_face_eV": 4.0, "empty_surface_states_below_conduction_bottom_eV": 0.25, "tensile_surface_stress_averaged_over_directions_N_per_m": 0.0, "outer_atoms_move_out_from_slab_middle_A": {"Cl": 0.04}}, "structure": {"cell": {"a": 7.564, "b": 4.52, "c": 9.05}, "sites": [["Pb", "4c", 0.2382, 0.25, 0.0966], ["Cl", "4c", 0.0207, 0.25, 0.8382], ["Cl", "4c", 0.1422, 0.25, 0.4247]], "relaxed_in": "r²SCAN+rVV10", "starting_structure": "a measured one from the Crystallography Open Database", "slab": {"atoms": 36, "thickness_A": 27.2, "surface_cell": {"a": 4.52, "b": 7.56, "gamma": 90.0}}}, "ground_state": {"method": "r²SCAN+rVV10", "program": "dft", "energy_above_hull_meV_per_atom": 0, "magnetic_order": "none"}, "notes_on_the_results": {"notes": ["The values leave out spin–orbit coupling, which takes the crystal's gap from 4.25 to 3.55 eV, and can move both band edges."]}, "run_times": {"this_property": ["The learned potential PET-OMat, first guess at the structure, which DFT may not use (12 atoms): 10 s on 4 vCPUs (Intel Xeon).", "The learned potential PET-OMat, screening and relaxations of candidate slabs, 3 runs (at most 128 atoms): from 39 s (1 face) to 4.3 min (13 faces) on 16 vCPUs (AMD EPYC), summing to 5.9 min.", "r²SCAN+rVV10 relaxation in a fixed cell, 8 runs (cell with vacuum): from 14 s (24 atoms, 8 k-points, 6 steps) to 37 s (36 atoms, 8 k-points, 6 steps) on 16 vCPUs (Intel Xeon), summing to 2.6 min.", "r²SCAN+rVV10 single point, 9 runs: from 7 s (12 atoms, 45 k-points) to 29 s (24 atoms, 15 k-points, cell with vacuum) on 4 vCPUs (Intel Xeon), summing to 2.6 min.", "r²SCAN+rVV10 single point, 6 runs (cell with vacuum): from 10 s to 12 s (both of those: 36 atoms, 15 k-points) on 16 vCPUs, summing to 64 s.", "r²SCAN+rVV10 single point with band energies, 4 runs (36 atoms, cell with vacuum): from 19 s (15 k-points, bands at 18 k-points) to 50 s (15 k-points, bands at 22 k-points) on 16 vCPUs (Intel Xeon), summing to 2.5 min.", "r²SCAN+rVV10 single point with band energies, 2 runs (12 atoms, bands at 1 k-point): 5 s (16 k-points) and 5 s (45 k-points) on 4 vCPUs (Intel Xeon).", "HSE06 single point with band energies (12 atoms, 16 k-points, bands at 6 k-points): 14 s on 16 vCPUs (Intel Xeon).", "HSE06 single point, 4 runs (24 atoms, 6 k-points, cell with vacuum): 26 to 54 s each on 16 vCPUs (Intel Xeon), summing to 2.3 min.", "Together these used 4.1 vCPU-hours.", "These runs were for 4 cuts of its faces together."]}}